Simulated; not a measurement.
{"formula": "CaMo2O7", "space_group": "P2_1", "property": "orbital make-up of the electronic states", "method": {"name": "r²SCAN, with Löwdin's projections of the states", "program": "our DFT code", "known_error": "In our tests on 61 crystals, our DFT code and VASP agreed within 0.05 eV on a centre and 1 point on a share nine times in ten, but another choice of orbitals often changes a share by 10 to 60% of itself, and typically moves a centre by 0.1 eV, or by 0.3 for an early metal's d and 0.7 for a metal's p."}, "notes": ["Our DFT code projects the states on free atoms' orbitals, made orthogonal by Löwdin's method, and our own script averages over energy, so counts and shares are approximate.", "A shell's centre is the mean energy of the middle 80% of its filled states, over all its element's atoms, and its marks are the means around their 10% and 90% points. Its count includes its share of the bonds, so a formally empty shell has one too.", "What a shell has below the lowest energy that is counted, as in the 2s bands of N, O and F, is left out, so its count can be short.", "Energies are from the valence-band top, and states are counted down to −12 eV. A shell may have gaps between its marks, so its centre is a mean and needn't be a level. Weight in a distant band can pull a mark far out, and the centre too.", "The shares of the highest filled and the lowest empty state are means over any states that are degenerate with them. Those within 0.3 eV can differ, since a flatter band nearby can outweigh that state.", "The rest of the states lies in shells that aren't named, such as most elements' outer s, or in no orbital, as between the atoms. Most metals' empty p shells aren't projected on, so their neighbours' counts and shares take in part of that weight.", "The empty d shell of Ca is projected on for the shares, and not for the counts.", "The d shell of Ca is wide enough to take in part of the neighbours' states, so its weight in the filled states can be too high.", "The remaining notes are on the crystal's structure and ground state.", "In a wide-gap oxide of Ti, V, Nb, Ta, Mo or W, the gap in r²SCAN is typically 0 to 15% below the measured edge of absorption, by our tests."], "structure": {"cell": {"a": 6.99, "b": 7.333, "c": 7.359, "beta": 100.93}, "sites": [["Ca", "2a", 0.1264, 0, 0.0391], ["Mo", "2a", 0.2429, 0.1082, 0.5648], ["Mo", "2a", 0.3541, 0.5095, 0.0878], ["O", "2a", 0.1019, 0.0457, 0.7267], ["O", "2a", 0.1699, 0.9959, 0.3533], ["O", "2a", 0.1865, 0.6843, 0.012], ["O", "2a", 0.2056, 0.3163, 0.0663], ["O", "2a", 0.2274, 0.3369, 0.5315], ["O", "2a", 0.4765, 0.9905, 0.0546], ["O", "2a", 0.4925, 0.548, 0.3247]], "relaxed_in": "r²SCAN", "starting_structure": "a calculated one from the Alexandria database"}, "values": {"filled_shells": {"Mo 4d": {"electrons_per_atom": 3.4, "centre_eV": -3.51, "lower_mark_eV": -4.7, "upper_mark_eV": -2.4}, "O 2p": {"electrons_per_atom": 4.8, "centre_eV": -1.89, "lower_mark_eV": -4.1, "upper_mark_eV": -0.2}}, "shares_within_0.3_eV_of_the_valence_band_top_percent": {"O 2p": 97, "Ca 3d": 1, "the rest": 2}, "shares_within_0.3_eV_of_the_conduction_band_bottom_percent": {"Mo 4d": 57, "O 2p": 35, "Ca 3d": 2, "the rest": 6}, "shares_of_the_highest_filled_state_percent": {"O 2p": 97, "Ca 3d": 1, "the rest": 1}, "shares_of_the_lowest_empty_state_percent": {"Mo 4d": 57, "O 2p": 33, "Ca 3d": 5, "the rest": 5}}, "ground_state": {"method": "r²SCAN", "program": "our DFT code", "energy_above_hull_meV_per_atom": 98, "magnetic_order": "none"}, "run_times": {"this_property": ["Our DFT code, r²SCAN single point with density of states, 2 runs (20 atoms, 4×4×4 k-mesh, 8×8×8 k-mesh for the density of states): 72 to 83 s each on 16 vCPUs (AMD EPYC).", "Of these, the runs added for the analysis of the shells (methods run: r²SCAN) used 19 vCPU-minutes.", "Of these, the runs added for the analysis of the band edges (methods run: r²SCAN) used 22 vCPU-minutes.", "A calculation may also rest on runs that weren't added for it."]}}